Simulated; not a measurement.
{"formula": "NpSCl", "space_group": "Pmmn", "property": "band gap", "method": {"name": "HSE06, without phonons or spin–orbit coupling", "program": "dft", "known_error": "We have no test on such magnets, and in our tests on four magnetic dioxides of actinides HSE06 missed the measured gap by 0.3 eV on average."}, "notes": ["Whether the gap is direct is judged in the zone of the magnetic cell, which is twice as large as the crystal's primitive cell and folds its bands.", "Spin–orbit coupling, which is left out, splits a partly filled f shell, and may change this gap markedly.", "The remaining notes are on the crystal's structure and ground state.", "A partly filled 5f shell has several states in r²SCAN, and a calculation can end in one that is up to 0.1 eV per atom above the lowest, with another gap and another ranking of the magnetic orders.", "The ground state's moments on neptunium are the spins alone, without the orbital moments that spin–orbit coupling brings. The real moments on neptunium, and their order, may be quite different, or they may vanish.", "r²SCAN puts the filled 5f levels of neptunium too high and the empty ones too low, so the real gap may be much wider than r²SCAN's.", "r²SCAN+rVV10 can choose the wrong magnetic order, or give one to a crystal that really has none."], "caution": "Some of these results are doubtful; see the notes after them.", "structure": {"origin_choice": 2, "cell": {"a": 4.726, "b": 4.772, "c": 6.794}, "sites": [["Np", "2a", 0.25, 0.25, 0.2166], ["S", "2b", 0.25, 0.75, 0.0073], ["Cl", "2b", 0.25, 0.75, 0.5124]], "relaxed_in": "r²SCAN+rVV10", "starting_structure": "a calculated one from the Alexandria database"}, "values": {"band_gap_eV": 2.86, "gap_type": "indirect", "least_direct_gap_eV": 3.05, "band_gap_with_spin_orbit_eV": null}, "ground_state": {"method": "r²SCAN+rVV10", "program": "dft", "energy_above_hull_meV_per_atom": 69, "band_gap_eV": 1.45, "band_gap_with_spin_orbit_eV": 1.35, "magnetic_order": "antiferromagnetic"}, "notes_on_the_results": {"notes": ["HSE06's state is the lower of two that were found with the d or f orbitals filled differently, by 25 meV per atom.", "HSE06 with spin–orbit coupling isn't set up here for magnets. The change that the coupling makes in r²SCAN+rVV10 would leave a gap of 2.76 eV, but what it does to this partly filled shell there needn't hold in HSE06.", "The remaining notes are on the crystal's structure and ground state.", "The crystal's relaxation moved far from the starting structure.", "The crystal's strongest bonds, judged by their lengths, formed layers before its relaxation, and now form a three-dimensional network.", "In its magnetic order, a distortion shifts atoms by up to 0.01 Å, which is averaged out in the structure that is given."]}, "run_times": {"this_property": ["HSE06 single point with band energies, 2 runs (12 atoms, 45 k-points, bands at 9 k-points, spin-polarised): 13 to 15 min each on 16 vCPUs (Intel Xeon).", "PBEsol+U single point, 2 runs (12 atoms, 12 k-points, spin-polarised): 16 s to 3.8 min each on 4 vCPUs (Intel Xeon).", "PBEsol+U search for the lowest filling of the orbitals (12 atoms, 12 k-points, spin-polarised, light settings): 2.0 min on 4 vCPUs (Intel Xeon).", "Together these used 7.7 vCPU-hours."]}}